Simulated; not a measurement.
{"material": "amorphous SiO₂/largely crystalline HfO₂ with an oxide layer of 50% Ce and 50% Li", "family": "dipole layers between amorphous silica and largely crystalline hafnia", "design": {"dopant": "Li", "codopant": "Ce", "share": 50}, "added_cations_1e14_per_cm2": {"Ce": 3.63, "Li": 3.63}, "method": "Learned potentials made this structure. NEP89 quenched the two films, and PET-MAD relaxed them, and then, with every mass set to 25 u, melted the middle of the stack at 5000 K, held it at 3200 K for 4.5 ps, cooled it to 1400 K in 9 ps and then to 100 K, and relaxed it. r²SCAN at 500 eV (PAW, Γ point, dipole correction) then relaxed it for up to 12 steps, towards 0.12 eV/Å. Atoms tagged 0 stayed where the potentials put them, and those tagged 2 moved as one body. The undoped stacks' and crystalline oxides' values were calculated beforehand in the DFT code, with the same PAW files. A threshold shift is the vacuum step of a blank, which is the same stack with a layer of HfO₂, less this stack's.", "check_against_measurements": "This method missed its check: for six elements, differences between mean shifts were 0.32 V off, where 0.25 was allowed and predicting no change gives 0.44. That supports a large change's direction, and not its size. The other quantities are unchecked. No measured shift was compared for Ce. No measured shift was compared for Li.", "limits": "There is no silicon channel, gate metal or fixed charge, and the layer was put at the interface by hand. The potentials have no explicit long-range electrostatics. PET-MAD's energies favour large dipoles more than r²SCAN's do, so it probably exaggerates differences between layers. The slab's free faces can set its gap. The melt's height is fixed by an assumed volume for each oxide, which the added thickness mostly repeats.", "note": "This is one small glass. Its step scatters from glass to glass by 0.6 to 1.2 V, depending on the layer, so only the mean of many is a prediction. A state's shares are as the DFT code divides it among the atoms, and another division would give other shares.", "zero_of_the_shifts": "The blank only adds HfO₂ to HfO₂, which should shift nothing, yet its vacuum step lies 0.26 ± 0.05 V from that of the stack with no layer, for an unknown cause. So the zero of these shifts is unsure by about that much, and those from the blank were mostly more negative than the measured ones.", "threshold_shift_of_all_cells_V": {"mean": -0.729, "standard_error": 0.064, "cells": 121, "mean_from_the_stack_with_no_layer": -0.467}, "r2SCAN": {"vacuum_step_hafnia_less_silica_eV": -0.695, "slab_gap_eV": 0.784, "highest_filled_state_shares": {"O": 0.95, "Si": 0.0, "Hf": 0.05, "Li": 0.0, "Ce": 0.0}, "lowest_empty_state_shares": {"O": 0.04, "Si": 0.0, "Hf": 0.0, "Li": 0.0, "Ce": 0.96}, "threshold_shift_V": -0.408, "largest_force_left_eV_per_angstrom": 0.101, "dopants": {"Ce": {"effective_coordination_number": 4.31, "oxygen_bond_angstrom": 2.232, "share_of_its_oxygens_on_Si": 0.44, "share_of_its_oxygens_on_Hf": 0.61}, "Li": {"effective_coordination_number": 2.63, "oxygen_bond_angstrom": 1.899, "share_of_its_oxygens_on_Si": 0.67, "share_of_its_oxygens_on_Hf": 0.56}}, "Si_O_Si_bridges": 39, "oxygens_on_one_Si": 19, "O_O_bonds": 0}, "structure_from_the_learned_potentials": {"cell_angstrom": [10.5, 10.5, 28.0], "elements": "O Si O Si O O Si Si O Si O Si O O O O Si O O O O Si Si O O O Si O O O O O Si O O O O Si O O O O Si O O Si Si Si O O O Si O O Si O O O O O O Si Si O O O O O Si Si Si Si O O O O O Hf O Hf O Hf O O O O Hf O O O Hf O O O Hf Hf O O O O O Hf O O O Hf O O O O O Hf Hf Hf Hf Hf Hf O O Hf O O O O Hf Hf O Hf O O Hf O Hf O O O O Hf Hf Hf O O O O Li O O O Ce O O Li O O Ce Ce Ce Li O Li O O", "tags": "110001111000001110101000011001101010100010010100000011001001111111111100121211121111221212211211111221221222122112122122212212122222111122121211111111111111111111", "positions_angstrom": [[0.738, 9.25, 14.425], [9.946, 8.269, 14.694], [5.775, 4.204, 5.328], [0.482, 7.724, 5.971], [7.397, 4.171, 7.338], [3.113, 3.582, 9.649], [9.426, 5.789, 16.237], [5.535, 9.979, 10.93], [8.718, 2.665, 15.015], [7.151, 4.893, 5.891], [1.87, 5.605, 8.206], [2.647, 4.184, 8.217], [4.549, 8.046, 6.229], [10.038, 4.964, 7.202], [6.626, 2.438, 9.309], [7.607, 5.14, 9.932], [6.57, 6.369, 9.521], [0.224, 9.252, 5.427], [7.645, 7.593, 9.393], [6.677, 8.81, 7.342], [9.395, 7.588, 13.333], [1.114, 0.074, 5.879], [10.056, 5.0, 5.571], [2.691, 8.866, 8.132], [0.391, 0.531, 7.248], [2.535, 5.187, 11.557], [3.167, 3.675, 11.294], [0.072, 7.45, 7.547], [1.223, 1.496, 5.098], [10.145, 5.982, 9.682], [0.149, 1.329, 11.823], [8.544, 4.627, 5.067], [2.912, 9.407, 9.642], [0.797, 4.043, 5.091], [2.477, 2.245, 11.66], [3.434, 2.932, 5.382], [6.838, 9.904, 9.915], [5.918, 7.465, 6.86], [4.088, 4.281, 7.481], [10.306, 6.548, 5.089], [5.698, 0.739, 11.94], [8.363, 1.619, 7.432], [0.286, 5.98, 8.227], [9.854, 3.496, 10.187], [2.669, 10.062, 5.933], [7.584, 3.569, 15.784], [9.507, 0.617, 8.055], [7.537, 9.067, 8.688], [5.611, 6.534, 8.152], [2.092, 7.518, 5.919], [8.942, 9.605, 8.16], [4.738, 3.371, 6.285], [8.183, 2.141, 11.668], [9.691, 1.058, 9.567], [7.131, 2.637, 7.822], [1.788, 3.089, 7.344], [9.237, 5.235, 12.025], [5.706, 2.26, 7.055], [6.842, 6.506, 5.923], [6.412, 4.125, 14.76], [1.845, 0.061, 10.09], [9.508, 2.023, 10.851], [2.092, 8.985, 13.577], [5.532, 6.387, 10.758], [7.053, 0.276, 14.25], [4.359, 10.22, 9.784], [0.089, 4.861, 16.917], [2.964, 8.094, 10.533], [1.657, 0.861, 11.518], [9.158, 4.934, 10.436], [1.808, 2.898, 5.707], [3.081, 8.616, 6.567], [1.876, 10.342, 19.301], [2.033, 9.014, 22.929], [0.075, 6.958, 15.496], [5.533, 9.012, 22.925], [7.026, 8.194, 18.508], [0.171, 4.155, 18.71], [8.018, 4.756, 16.836], [3.784, 2.615, 22.491], [2.03, 5.467, 19.093], [3.797, 1.997, 18.693], [1.996, 4.248, 14.082], [5.153, 8.852, 12.068], [3.786, 4.084, 21.1], [7.285, 4.083, 21.109], [3.829, 6.81, 11.773], [2.042, 6.571, 22.874], [8.91, 9.156, 15.577], [0.283, 4.087, 21.113], [7.283, 2.61, 22.496], [2.079, 7.468, 12.978], [5.735, 0.052, 19.338], [9.033, 6.57, 22.881], [5.285, 9.328, 17.814], [0.223, 0.993, 18.707], [4.713, 6.232, 13.527], [6.833, 7.249, 14.624], [9.329, 2.564, 18.779], [2.037, 3.763, 22.921], [7.287, 1.358, 20.91], [5.161, 10.388, 13.869], [3.792, 6.612, 20.915], [0.276, 1.361, 20.915], [3.539, 5.823, 15.915], [5.536, 5.201, 21.397], [0.281, 9.333, 21.115], [7.286, 6.611, 20.918], [3.832, 3.58, 17.394], [3.782, 9.332, 21.108], [9.031, 3.762, 22.929], [8.295, 0.845, 15.714], [3.959, 5.49, 17.89], [3.785, 7.863, 22.502], [7.235, 1.535, 18.772], [0.283, 7.866, 22.509], [9.033, 5.202, 21.405], [5.639, 2.591, 19.074], [5.534, 1.318, 22.861], [7.283, 7.863, 22.505], [3.782, 1.357, 20.909], [5.706, 6.439, 17.011], [7.285, 9.33, 21.111], [5.535, 6.568, 22.875], [8.768, 8.997, 17.672], [0.282, 2.614, 22.499], [5.526, 5.349, 19.245], [5.534, 10.446, 21.392], [0.285, 6.613, 20.923], [9.031, 9.014, 22.933], [2.032, 10.45, 21.398], [5.531, 3.76, 22.922], [7.243, 6.169, 18.496], [1.575, 2.558, 18.656], [8.988, 10.426, 19.305], [3.716, 7.947, 18.083], [2.031, 1.322, 22.866], [9.032, 10.45, 21.399], [4.894, 7.236, 15.32], [2.036, 5.203, 21.399], [7.091, 2.314, 16.756], [9.029, 1.319, 22.872], [9.032, 5.282, 19.314], [8.725, 6.974, 17.158], [5.016, 1.579, 8.89], [4.513, 3.663, 12.197], [3.985, 0.475, 17.478], [9.051, 5.271, 14.685], [7.456, 6.017, 13.286], [2.231, 10.28, 12.592], [7.279, 10.468, 17.305], [6.461, 2.555, 11.13], [0.185, 8.467, 18.159], [4.23, 1.479, 14.539], [4.116, 3.81, 14.502], [1.803, 7.979, 19.159], [0.638, 5.62, 13.448], [7.566, 0.809, 12.579], [9.953, 0.501, 16.935], [3.227, 0.367, 15.817], [5.396, 9.188, 15.811], [3.465, 9.066, 14.452]]}, "structure_after_r2SCAN": {"cell_angstrom": [10.5, 10.5, 28.0], "elements": "O Si O Si O O Si Si O Si O Si O O O O Si O O O O Si Si O O O Si O O O O O Si O O O O Si O O O O Si O O Si Si Si O O O Si O O Si O O O O O O Si Si O O O O O Si Si Si Si O O O O O Hf O Hf O Hf O O O O Hf O O O Hf O O O Hf Hf O O O O O Hf O O O Hf O O O O O Hf Hf Hf Hf Hf Hf O O Hf O O O O Hf Hf O Hf O O Hf O Hf O O O O Hf Hf Hf O O O O Li O O O Ce O O Li O O Ce Ce Ce Li O Li O O", "tags": "110001111000001110101000011001101010100010010100000011001001111111111100121211121111221212211211111221221222122112122122212212122222111122121211111111111111111111", "positions_angstrom": [[0.719, 9.498, 14.178], [9.944, 8.52, 14.484], [5.775, 4.204, 5.328], [0.482, 7.724, 5.971], [7.397, 4.171, 7.338], [3.133, 3.664, 9.667], [9.501, 6.056, 16.118], [5.521, 10.027, 10.886], [8.794, 2.942, 14.855], [7.151, 4.893, 5.891], [1.87, 5.605, 8.206], [2.647, 4.184, 8.217], [4.549, 8.046, 6.229], [10.038, 4.964, 7.202], [6.634, 2.448, 9.309], [7.614, 5.149, 9.954], [6.58, 6.374, 9.51], [0.224, 9.252, 5.427], [7.659, 7.59, 9.381], [6.677, 8.81, 7.342], [9.342, 7.817, 13.156], [1.114, 0.074, 5.879], [10.056, 5.0, 5.571], [2.691, 8.866, 8.132], [0.391, 0.531, 7.248], [2.512, 5.316, 11.548], [3.164, 3.806, 11.307], [0.072, 7.45, 7.547], [1.223, 1.496, 5.098], [10.142, 6.004, 9.676], [0.181, 1.353, 11.8], [8.544, 4.627, 5.067], [2.913, 9.488, 9.606], [0.797, 4.043, 5.091], [2.449, 2.391, 11.661], [3.434, 2.932, 5.382], [6.85, 9.903, 9.92], [5.918, 7.465, 6.86], [4.088, 4.281, 7.481], [10.306, 6.548, 5.089], [5.676, 0.823, 11.849], [8.363, 1.619, 7.432], [0.286, 5.98, 8.227], [9.889, 3.527, 10.196], [2.669, 10.062, 5.933], [7.688, 3.842, 15.657], [9.507, 0.617, 8.055], [7.537, 9.067, 8.688], [5.611, 6.534, 8.152], [2.092, 7.518, 5.919], [8.942, 9.605, 8.16], [4.738, 3.371, 6.285], [8.214, 2.189, 11.662], [9.693, 1.079, 9.561], [7.131, 2.637, 7.822], [1.788, 3.089, 7.344], [9.285, 5.317, 12.01], [5.706, 2.26, 7.055], [6.842, 6.506, 5.923], [6.479, 4.392, 14.678], [1.885, 0.195, 10.016], [9.534, 2.05, 10.839], [2.151, 9.168, 13.508], [5.556, 6.442, 10.75], [7.063, 0.555, 14.144], [4.378, 10.271, 9.715], [0.209, 5.167, 16.763], [2.951, 8.201, 10.534], [1.708, 0.975, 11.457], [9.174, 4.954, 10.437], [1.808, 2.898, 5.707], [3.081, 8.616, 6.567], [2.019, 10.628, 19.121], [2.164, 9.306, 22.764], [0.119, 7.23, 15.286], [5.664, 9.304, 22.76], [7.134, 8.476, 18.345], [0.289, 4.428, 18.554], [8.13, 5.026, 16.711], [3.915, 2.907, 22.327], [2.181, 5.75, 18.922], [3.916, 2.22, 18.55], [2.019, 4.414, 14.062], [5.145, 8.916, 12.032], [3.917, 4.376, 20.936], [7.416, 4.375, 20.945], [3.86, 6.93, 11.752], [2.173, 6.863, 22.709], [8.95, 9.413, 15.399], [0.414, 4.379, 20.948], [7.413, 2.902, 22.331], [2.149, 7.624, 12.985], [5.835, 0.346, 19.177], [9.163, 6.862, 22.716], [5.436, 9.626, 17.651], [0.34, 1.263, 18.528], [4.769, 6.418, 13.489], [6.908, 7.46, 14.525], [9.471, 2.839, 18.606], [2.168, 4.055, 22.756], [7.418, 1.65, 20.745], [5.172, 10.628, 13.826], [3.922, 6.904, 20.75], [0.406, 1.653, 20.75], [3.61, 6.036, 15.822], [5.667, 5.494, 21.233], [0.412, 9.625, 20.951], [7.417, 6.903, 20.754], [3.964, 3.822, 17.209], [3.913, 9.624, 20.944], [9.162, 4.054, 22.764], [8.377, 1.115, 15.547], [4.075, 5.718, 17.794], [3.915, 8.156, 22.337], [7.345, 1.817, 18.627], [0.414, 8.158, 22.344], [9.164, 5.495, 21.24], [5.739, 2.861, 18.906], [5.665, 1.611, 22.696], [7.414, 8.155, 22.341], [3.913, 1.65, 20.745], [5.807, 6.657, 16.875], [7.416, 9.622, 20.946], [5.666, 6.86, 22.71], [8.886, 9.289, 17.512], [0.412, 2.907, 22.334], [5.658, 5.613, 19.105], [5.665, 10.738, 21.227], [0.416, 6.905, 20.759], [9.162, 9.306, 22.768], [2.162, 10.742, 21.233], [5.662, 4.052, 22.757], [7.36, 6.458, 18.375], [1.699, 2.825, 18.47], [9.106, 10.711, 19.135], [3.845, 8.213, 17.906], [2.162, 1.615, 22.701], [9.162, 10.742, 21.234], [4.974, 7.47, 15.239], [2.167, 5.495, 21.234], [7.216, 2.59, 16.629], [9.16, 1.612, 22.708], [9.168, 5.567, 19.149], [8.835, 7.262, 17.019], [5.019, 1.618, 8.892], [4.504, 3.831, 12.213], [4.109, 0.732, 17.304], [9.12, 5.526, 14.572], [7.506, 6.24, 13.172], [2.397, 10.414, 12.482], [7.369, 10.739, 17.144], [6.487, 2.616, 11.12], [0.319, 8.771, 17.994], [4.261, 1.724, 14.498], [4.171, 4.038, 14.542], [1.953, 8.274, 18.987], [0.692, 5.779, 13.394], [7.569, 0.76, 12.406], [10.04, 0.748, 16.763], [3.196, 0.592, 15.717], [5.512, 9.425, 15.649], [3.452, 9.304, 14.475]]}, "run_times": ["melt and quench of 2 cells with the learned potential PET-MAD, 64 runs (162 atoms): 2,129 to 5,358 s each on 4 vCPUs (AMD EPYC, Intel Xeon).", "r²SCAN relaxation, 128 runs (162 atoms): 332 to 5,263 s each on 16 vCPUs (AMD EPYC, Intel Xeon).", "HSE06 single point, 4 runs (162 atoms): 456 to 1,578 s each on 16 vCPUs (AMD EPYC, Intel Xeon)."]}